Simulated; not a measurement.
{"formula": "CuSbBO5", "space_group": "C2/c", "property": "Bader charges", "method": {"name": "r²SCAN+U (U = 3 eV on Cu), with Bader's analysis of the density", "program": "our DFT code", "known_error": "In our tests on over 100 crystals, our DFT code's and VASP's mean charges of an element differed by 0.01 e in the median, and by about 0.3 e at most, in perchlorates, where our DFT code's match a calculation with all the electrons."}, "notes": ["Sites are numbered by element in the order of the structure's list, and are given only where an element's atoms differ by 0.05 e or more.", "A Bader charge is not an oxidation state: in a salt it's usually smaller, and in an alloy it also counts how the atoms share the space.", "Our own script averages the atoms' charges, and gives any maximum of the density on a bond between two like atoms of a non-metal or metalloid to those atoms.", "The values leave out spin–orbit coupling.", "The remaining notes are on the crystal's structure and ground state.", "In our tests on ten oxides and oxychlorides of divalent Cu, the gap in r²SCAN with a U missed measured ones by 0.4 eV on average, and was from 1.0 too narrow to 0.4 too wide.", "r²SCAN+U can choose the wrong magnetic order, or give one to a crystal that really has none."], "structure": {"cell": {"a": 6.728, "b": 7.822, "c": 7.12, "beta": 117.42}, "sites": [["Cu", "4e", 0, 0.3534, 0.25], ["Sb", "4a", 0, 0, 0], ["B", "4e", 0, 0.6778, 0.25], ["O", "4e", 0, 0.1075, 0.25], ["O", "8f", 0.0876, 0.2238, 0.6328], ["O", "8f", 0.1736, 0.4514, 0.8923]], "relaxed_in": "r²SCAN+U (U = 3 eV on Cu)", "starting_structure": "a calculated one from the Alexandria database"}, "values": {"mean_charges_e": {"Cu": 1.25, "Sb": 3.16, "B": 2.44, "O": -1.37}, "charges_of_unlike_sites_e": {"O1": -1.28, "O2": -1.44, "O3": -1.34}, "mean_basin_volumes_Å3": {"Cu": 10.8, "Sb": 8.6, "B": 1.2, "O": 12.5}}, "ground_state": {"method": "r²SCAN+U", "program": "our DFT code", "energy_above_hull_meV_per_atom": 95, "magnetic_order": "antiferromagnetic"}, "run_times": {"this_property": ["Our DFT code, r²SCAN+U single point with Bader charges (16 atoms, 256 k-points, spin-polarised): 38 s on 16 vCPUs (AMD EPYC)."]}}